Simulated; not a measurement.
{"property": "binding of a point defect to a dislocation", "host": "GaN", "host_structure": "wurtzite", "dislocation": "threading mixed (a+c) dislocation", "burgers_vector": "1/3⟨11-23⟩, 6.08 Å long", "line": "[0001]", "glide_plane": "{1-100}", "form": "a bonding from a further search, split or spread over 8 Å", "defect": "O in place of N", "series": ["Substitutes for N, and its vacancy, at the threading mixed (a+c) dislocation in GaN, by defect", "O in place of N at the dislocations of GaN, by dislocation"], "definition": "The defect's energy in the perfect crystal less that at its best place found at the core, each over the same cell without it, so that a positive value means attraction. The defect is defined by the atoms added and removed, and may take any shape. The main value has the Fermi level at the middle of each method's own gap, and on each side the charge that HSE06 makes stable there, among those found. The cores' own bands keep their filling.", "cell": "A periodic cell of 672 atoms, 10.4 Å long along the line, has two straight dislocations of opposite sign. Each lies 17 Å from the nearest other, and the cell was strained to cancel its mean stress, except along the line. One dislocation takes the defect.", "method": "Plane-wave PAW DFT in our DFT code, at 0 K, with no vibrations or spin–orbit coupling. Every run has a cutoff of 330 eV (the middle of its fade, and below the program's default for many elements) and Gaussian smearing of 0.01 eV. r²SCAN relaxed the structures, at its own lattice. The values in HSE06 and a dielectric-dependent r²SCAN hybrid (18.4% exact exchange, which is 1/ε∞ in r²SCAN) are single points on those. Each supercell's energy follows our DFT code's search for lower electronic states, magnetic ones included. The reference is a perfect supercell of 672 atoms with the same length along the line. Forces are under 0.02 eV/Å, at the k-point (¼, ¼, ¼). Charged cells have Kumagai and Oba's correction, with r²SCAN's static permittivity (a mean of 9.9), and the two cells are aligned by the potential at the atoms farthest from the cores. A charge counts only where our own test finds its carriers bound to the defect, and not spread through the cell or along a core. A carrier that only a hybrid's own relaxation would trap is missed.", "search": "At the core the learned potential PET-MAD made 64 relaxations, from unlike sites and from random leaps. At each charge of the main search another learned potential relaxed 44 starts. DFT relaxed 22 structures: the lowest of those and some sites picked for their strain or bonding, and at other charges its own lowest and some with a bond opened. The perfect crystal was searched likewise, with 3 in DFT.", "known_errors": "This kind of calculation missed its small check against measurements. In Si, r²SCAN binds neutral O 44% and neutral B 90% more strongly than measured, and neutral Au 53% more weakly, though measurements average over sites. A weaker check of sites, mostly against images of nitride alloys, passed with 9 of 10: in eight cases in GaN, AlN and diamond (four from one experiment) r²SCAN puts the solute on the observed side of the core, as its size alone would, and in GaN it picks the dislocation that gathers more Al, but not the one that gathers more Mg. Binding energies in other hosts, and the charge levels, are unchecked. In 15 repeats, a cell with 1.8 times the atoms changed r²SCAN's binding by 0.025 eV (3%) on average, and by up to 0.08 eV (20%) for a charged dopant in GaAs. In 5, a longer line changed it by 0.016 eV (1%) on average. In 29 random cases, two searches from different seeds, one twice as wide and neither with exchanges of atoms, gave main values within 0.05 eV in 25. For a vacancy and an interstitial in SiC they differed by 0.6 and 0.7 eV (19 and 66%). In 6 cases the energy at some charge differed by over 0.1 eV, so the other charges and the levels are less sure. On 67 bindings in 14 semiconductors, r²SCAN in VASP differed by 0.024 eV (2%) on average, and at most by 0.18 eV (43%), for Cu in InP. That leaves out five in which VASP ended in another spin state, and those in which it gave no value. In 58 tests of r²SCAN, PBEsol and RPBE on small cells, these settings gave forces within 0.5% of those at 600 eV with the default cores.", "charge": {"at_the_core": 1, "in_the_perfect_crystal": 1}, "binding_energy_eV": {"r²SCAN": 1.32, "HSE06": 1.36, "dielectric-dependent r²SCAN hybrid": 1.4}, "by_charge": {"+1": {"r²SCAN at the core": "3 Ga at 1.85–1.92 Å, 0.0 μB", "r²SCAN in the perfect crystal": "4 Ga at 2.03–2.04 Å, 0.0 μB", "binding_eV": {"r²SCAN": 1.32, "HSE06": 1.36}}, "0": {"r²SCAN at the core": "3 Ga at 1.88–1.90 Å, 1.0 μB", "r²SCAN in the perfect crystal": "leaves electrons in a band"}, "−1": {"r²SCAN at the core": "3 Ga at 1.87–2.00 Å, 0.0 μB", "r²SCAN in the perfect crystal": "leaves electrons in a band"}, "−2": {"r²SCAN at the core": "3 Ga at 1.86–1.99 Å, 1.0 μB, but not stable while the clean core is neutral, so the core itself may hold these carriers", "r²SCAN in the perfect crystal": "not calculated"}, "−3": {"r²SCAN at the core": "3 Ga at 1.87–1.99 Å, 0.0 μB, but not stable while the clean core is neutral, so the core itself may hold these carriers", "r²SCAN in the perfect crystal": "not calculated"}}, "charge_levels": {"about": "Transitions between the charges that count, in eV above the perfect crystal's valence edge, so with no shallow, hydrogen-like ones. HSE06 has only the charges that r²SCAN makes stable in or near its gap, at the core or in the crystal. The core's are given only within the window in which the clean core stays neutral, as judged by the clean array's bands and by opening or forming a bond to trap two carriers, with like trials of one.", "r²SCAN": {"crystal's_gap": 2.37, "in_the_perfect_crystal": "none found", "at_the_core": {"+1/−1": 1.82}}, "HSE06": {"crystal's_gap": 3.21, "in_the_perfect_crystal": "none found", "at_the_core": {"+1/−1": 2.36}}}, "by_place": {"about": "r²SCAN's binding at each unlike place that it relaxed, with the charge +1 there and in the perfect crystal.", "columns": ["x from the core's middle (Å)", "y", "the clean site's volume (% over the crystal's)", "nearest atoms", "binding (eV)"], "rows": [[0.2, 4.5, 3.2, "3 Ga at 1.85–1.92 Å", 1.32], [-1.8, -2.9, 12.2, "3 Ga at 1.89–1.90 Å", 1.28], [-0.5, -0.3, -0.2, "3 Ga at 1.85–1.94 Å", 1.26], [0.0, -4.1, 15.9, "3 Ga at 1.89–1.98 Å", 0.89], [-1.3, 5.4, -7.5, "4 Ga at 1.87–2.29 Å", 0.37], [0.8, -4.1, 15.9, "3 Ga at 1.90–2.15 Å"], [-9.2, 9.7, 0.0, "4 Ga at 2.02–2.05 Å", 0.01, "between the dislocations"]]}, "structures_in_r²SCAN": {"about": "Of the main states. Atoms are given in Å from the guest, with z along the line, and at the core y normal to {1-100}. The crystal's nearest neighbours are 1.95 Å apart. A Löwdin charge depends on its basis, and suits only a comparison of the two places.", "clean_core": {"period_ang": 5.18, "in_5.18_ang_of_line": {"rings_of_3_4_5_or_7_atoms": {"4": 2}, "atoms_without_their_four_usual_neighbours": {"Ga bonded to 3 N": 2, "N bonded to 3 Ga": 2}}, "shortest_and_longest_bonds_ang": {"Ga–N": [1.84, 2.31]}, "least_and_greatest_bond_angle_deg": [81, 143]}, "at_the_core": {"ang_from_the_core's_middle": 4.5, "side": "the extra half-plane's (compressed)", "clean_site's_Voronoi_volume_percent_over_the_crystal's": 3.2, "clean_site's_neighbours": {"Ga": 3}, "electron's_potential_energy_at_the_clean_site_over_the_far_atoms'_eV": 0.52, "nearest_atoms": "3 Ga at 1.85–1.92 Å", "ang_off_its_site": 0.29, "host_atoms_that_moved_over_0.3_bonds": 1, "Lowdin_charge_e": -0.71, "moment_added_to_the_cell_muB": 0.0, "charge_correction_eV": 0.04, "atoms": ["O 0.00 0.00 0.00", "Ga 1.65 0.81 0.26", "Ga -1.44 0.82 0.95", "Ga 0.22 -0.24 -1.89", "N 0.86 -2.10 -1.52", "N 1.48 0.79 2.18", "N -1.39 0.66 -2.29", "Ga -0.84 -2.71 -0.70", "N -1.54 2.55 0.19", "N -2.95 -0.26 0.70", "N 1.58 2.59 -0.33", "N -0.82 -2.67 1.24", "Ga -2.86 -0.20 -1.24", "N 3.02 -0.10 -0.82", "Ga 0.12 0.08 3.29", "N -1.52 0.79 2.86", "Ga 2.65 -1.94 -0.57", "Ga -1.44 2.52 -1.76", "N 1.48 0.78 -2.99", "Ga 1.07 -2.74 1.88"]}, "in_the_perfect_crystal": {"nearest_atoms": "4 Ga at 2.03–2.04 Å", "ang_off_its_site": 0.0, "host_atoms_that_moved_over_0.3_bonds": 0, "Lowdin_charge_e": -0.66, "moment_added_to_the_cell_muB": 0.0, "charge_correction_eV": 0.06, "atoms": ["O 0.00 0.00 0.00", "Ga -1.66 0.96 0.66", "Ga 0.00 -1.92 0.66", "Ga 1.66 0.96 0.66", "Ga 0.00 0.00 -2.04", "N -1.59 0.92 -2.58", "N 1.59 0.92 -2.58", "N 0.00 -1.84 -2.58", "N 1.58 0.91 2.59", "N 0.00 -1.83 2.59", "N -1.58 0.91 2.59", "N 1.58 2.75 0.00", "N -1.58 2.75 0.00", "N -1.59 -2.74 0.00", "N 3.17 -0.01 0.00", "N -3.17 -0.01 0.00", "N 1.59 -2.74 0.00", "Ga 0.00 0.00 3.24"]}}, "run_times": ["r²SCAN relaxation of the host alone in the dipole's cell, with a search for lower electronic states, in our DFT code (672 atoms): 1,044 s on 32 vCPUs (AMD EPYC).", "a search of a defect's sites and shapes, with the learned potential PET-MAD, 2 runs (672 atoms): 179 to 426 s each on 16 vCPUs (AMD EPYC, Intel Xeon).", "r²SCAN relaxation of the defect in the dipole's cell, with a search for lower electronic states, in our DFT code, 16 runs (672 atoms): 759 to 3,918 s each on 32 vCPUs (AMD EPYC, Intel Xeon).", "relaxations with a learned potential, and not DFT, 8 runs (672 atoms): 5 to 20 s each on one shared H100.", "r²SCAN relaxation of the defect in the dipole's cell, with a search for lower electronic states, in our DFT code, 6 runs (672 atoms): 47 to 94 s each on one H100.", "r²SCAN relaxation of the host after the guest has left, in the dipole's cell, with a search for lower electronic states, in our DFT code, 2 runs (672 atoms): 51 s each on one H100.", "r²SCAN relaxation of the host after the guest has left, in the dipole's cell, with a search for lower electronic states, in our DFT code, 4 runs (672 atoms): 1,127 to 1,855 s each on 32 vCPUs (AMD EPYC, Intel Xeon).", "HSE06 single point of the defect in the dipole's cell, with a search for lower electronic states, in our DFT code, 2 runs (672 atoms): 91 to 96 s each on one H200.", "HSE06 single point of the host alone in the dipole's cell, with a search for lower electronic states, in our DFT code (672 atoms): 86 s on one H100.", "HSE06 single point of the defect in the dipole's cell, with a search for lower electronic states, in our DFT code, 2 runs (672 atoms): 93 to 97 s each on one H100.", "r²SCAN relaxation of carriers that the clean core traps, in the dipole's cell, with a search for lower electronic states, in our DFT code, 10 runs (672 atoms): 954 to 6,471 s each on 32 vCPUs (AMD EPYC, Intel Xeon).", "HSE06 single point of carriers that the clean core traps, in the dipole's cell, with a search for lower electronic states, in our DFT code, which lacked memory, which ended unfinished: 1,293 s on 60 vCPUs (Intel Xeon).", "HSE06 single point of carriers that the clean core traps, in the dipole's cell, with a search for lower electronic states, in our DFT code (672 atoms): 4,823 s on 32 vCPUs (Intel Xeon).", "dielectric-dependent r²SCAN hybrid single point of the defect in the dipole's cell, with a search for lower electronic states, in our DFT code (672 atoms): 113 s on one H200.", "dielectric-dependent r²SCAN hybrid single point of the host alone in the dipole's cell, with a search for lower electronic states, in our DFT code (672 atoms): 103 s on one H200.", "r²SCAN relaxation of the host alone in the perfect supercell, with a search for lower electronic states, in our DFT code (672 atoms): 531 s on 32 vCPUs (AMD EPYC).", "r²SCAN relaxation of the defect in the perfect supercell, with a search for lower electronic states, in our DFT code, 3 runs (672 atoms): 925 to 2,158 s each on 32 vCPUs (AMD EPYC, Intel Xeon).", "HSE06 single point of the defect in the perfect supercell, with a search for lower electronic states, in our DFT code (672 atoms): 81 s on one H100.", "HSE06 single point of the host alone in the perfect supercell, with a search for lower electronic states, in our DFT code (672 atoms): 81 s on one H100.", "dielectric-dependent r²SCAN hybrid single point of the defect in the perfect supercell, with a search for lower electronic states, in our DFT code (672 atoms): 105 s on one H100.", "dielectric-dependent r²SCAN hybrid single point of the host alone in the perfect supercell, with a search for lower electronic states, in our DFT code (672 atoms): 99 s on one H200."]}